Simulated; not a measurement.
{"formula": "C5H8AgBrN2", "space_group": "C2/m", "property": "orbital make-up of the electronic states", "method": {"name": "r²SCAN+rVV10, with Löwdin's projections of the states", "program": "our DFT code", "known_error": "In our tests on 61 crystals, our DFT code and VASP agreed within 0.05 eV on a centre and 1 point on a share nine times in ten, but another choice of orbitals often changes a share by 10 to 60% of itself, and typically moves a centre by 0.1 eV, or by 0.3 for an early metal's d and 0.7 for a metal's p."}, "notes": ["Our DFT code projects the states on free atoms' orbitals, made orthogonal by Löwdin's method, and our own script averages over energy, so counts and shares are approximate.", "A shell's centre is the mean energy of the middle 80% of its filled states, over all its element's atoms, and its marks are the means around their 10% and 90% points. Its count includes its share of the bonds, so a formally empty shell has one too.", "Energies are from the valence-band top, and states are counted down to −12 eV. A shell may have gaps between its marks, so its centre is a mean and needn't be a level. Weight in a distant band can pull a mark far out, and the centre too.", "The shares of the highest filled and the lowest empty state are means over any states that are degenerate with them. Those within 0.3 eV can differ, since a flatter band nearby can outweigh that state.", "The rest of the states lies in shells that aren't named, such as most elements' outer s, or in no orbital, as between the atoms. Most metals' empty p shells aren't projected on, so their neighbours' counts and shares take in part of that weight.", "These states are calculated without spin–orbit coupling, which would split Br 4p.", "The remaining notes are on the crystal's structure and ground state.", "r²SCAN+rVV10 puts Cu's and Ag's filled d levels too high, so such a compound's gap is typically 0.6 to 1.1 eV too narrow, and can close."], "caution": "Some of these results are doubtful; see the notes after them.", "values": {"filled_shells": {"Ag 4d": {"electrons_per_atom": 9.8, "centre_eV": -3.09, "lower_mark_eV": -4.3, "upper_mark_eV": -1.7}, "C 2p": {"electrons_per_atom": 2.9, "centre_eV": -5.78, "lower_mark_eV": -9.7, "upper_mark_eV": -1.6}, "N 2p": {"electrons_per_atom": 3.0, "centre_eV": -6.41, "lower_mark_eV": -10.8, "upper_mark_eV": -2.2}, "H 1s": {"electrons_per_atom": 0.6, "centre_eV": -6.41, "lower_mark_eV": -9.9, "upper_mark_eV": -4.3}, "Br 4p": {"electrons_per_atom": 5.6, "centre_eV": -1.96, "lower_mark_eV": -3.9, "upper_mark_eV": -1.1}}, "shares_within_0.3_eV_of_the_valence_band_top_percent": {"Ag 4d": 44, "Br 4p": 24, "C 2p": 11, "N 2p": 1, "the rest": 20}, "shares_within_0.3_eV_of_the_conduction_band_bottom_percent": {"C 2p": 26, "N 2p": 17, "Br 4p": 12, "H 1s": 4, "Ag 4d": 4, "the rest": 37}, "shares_of_the_highest_filled_state_percent": {"Ag 4d": 44, "Br 4p": 27, "C 2p": 10, "the rest": 17}, "shares_of_the_lowest_empty_state_percent": {"C 2p": 23, "Br 4p": 15, "N 2p": 14, "Ag 4d": 5, "H 1s": 5, "the rest": 38}}, "structure": {"cell": {"a": 15.533, "b": 6.142, "c": 8.185, "beta": 109.84}, "sites": [["Ag", "2a", 0, 0, 0], ["Ag", "2b", 0, 0.5, 0], ["C", "4i", 0.1022, 0, 0.6791], ["C", "4i", 0.1329, 0, -0.0033], ["C", "4i", 0.2117, 0, 0.3149], ["C", "4i", 0.2566, 0, 0.9122], ["C", "4i", 0.2871, 0, 0.0885], ["N", "4i", 0.1625, 0, 0.8593], ["N", "4i", 0.2105, 0, 0.1368], ["H", "4i", 0.1438, 0, 0.5957], ["H", "4i", 0.2825, 0, 0.4024], ["H", "4i", 0.2936, 0, 0.8219], ["H", "4i", 0.3557, 0, 0.1817], ["H", "8j", 0.0591, 0.1452, 0.6529], ["H", "8j", 0.1765, 0.1448, 0.3377], ["Br", "4i", 0.4436, 0, 0.6776]], "relaxed_in": "r²SCAN+rVV10", "starting_structure": "a measured one from the Crystallography Open Database"}, "ground_state": {"method": "r²SCAN+rVV10", "program": "our DFT code", "energy_above_hull_meV_per_atom": 223, "magnetic_order": "none"}, "notes_on_the_results": {"notes": ["What a shell has below the lowest energy that is counted, as in the 2s bands of N, O and F, is left out, so its count can be short. That limit may run through a band here, so the marks and centres of N 2p may depend on it.", "The remaining notes are on the crystal's structure and ground state.", "Its volume ends 6% smaller than in the measured structure from which it began. The calculation leaves out thermal and zero-point expansion."]}, "run_times": {"this_property": ["Our DFT code, r²SCAN+rVV10 single point with density of states (34 atoms, 100 k-points, 800-point k-mesh for the density of states): 46 s on 16 vCPUs (AMD EPYC)."]}}